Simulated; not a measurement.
{"material": "amorphous Ga₀.₈Ti₀.₂O₁.₁₆N₀.₂₉ on SiGe₃", "family": "amorphous insulators on silicon, germanium and other cubic channels", "design": {"channel": "SiGe3", "host": "Ga", "guest": "Ti", "share": 0.2, "nitrogen": 0.2}, "what": "one cell of amorphous Ga₀.₈Ti₀.₂O₁.₁₆N₀.₂₉", "formula": "Ga40Ti10N14O59", "method": "Quenched from the melt with the learned potential PET-MAD, which also gave the vibrations, and relaxed with its cell in r²SCAN (our DFT code). The gap with vibrations is from one snapshot, so its difference from the gap at rest is noisy. A gap is at Γ. It passes over one filled level for every 20 anions, and up to as many empty ones that are spread over fewer than ten atoms. The optical permittivity is from r²SCAN in VASP.", "check_against_measurements": {"summary": "This method failed its check, against internal photoemission from one group on 12 channels and photoemission from seven groups on silicon. Between channels, a change in the insulator's conduction edge over the channel's valence edge was 0.68 eV off (root mean square), where 0.5 was allowed and predicting no change gives 0.70. A change of insulator was 0.69 eV off for electrons, against 0.64, and 0.87 for holes, against 0.92. Without silica, both were about twice as far off as predicting no change. Against internal photoemission, the conduction edges of insulators other than silica lay 0.5 eV too low on silicon, on average, and 0.5 eV too high on germanium. Barriers for holes were 0.7 eV too high on average, and Al₂O₃'s and HfO₂'s on silicon 0.9 to 2.3 eV too high. Nine of the alloy channels weren't compared, SiGe among them. The channel's gap, which the barrier for electrons subtracts, is unchecked, as are the density, the permittivity and the bonds.", "properties": {}}, "caveats": ["By our own rule, a cell is partly crystallised if its cations' strongest Bragg peak is over half a perfect crystal's. Glassy ones have 0.15 to 0.4 of it, and some lie between.", "The hybrid's gaps of these glasses can miss those of real films by about 2 eV either way. Silica's is 9.9 eV against a measured 8.9 (Afanas'ev and Stesmans, 2000)."], "quench_ps": 14.4, "partly_crystallised": false, "density_g_cm3": 4.633, "optical_permittivity_zz": 4.01, "gap_ev": {"r2scan": 2.778, "hse06": 3.76, "dielectric_dependent_pbe0": 4.49, "dielectric_dependent_pbe0_with_vibrations": 4.394}, "cations": {"Ga": {"anions_around": 4.25, "median_bond_angstrom": 1.91}, "Ti": {"anions_around": 5.3, "median_bond_angstrom": 1.926}}, "largest_force_left_ev_angstrom": 0.05, "structure_from_learned_potential": {"lattice_angstrom": [[11.697, 0.0, 0.0], [0.0, 11.697, 0.0], [0.0, 0.0, 11.697]], "sites_fractional": [["Ga", 0.3167, 0.7066, 0.4788], ["O", 0.0009, 0.3347, 0.3991], ["O", 0.4483, 0.3546, 0.4231], ["O", 0.2363, 0.9739, 0.5274], ["Ga", 0.1427, 0.8298, 0.0168], ["Ga", 0.6283, 0.8407, 0.136], ["O", 0.0739, 0.3324, 0.1452], ["Ti", 0.9008, 0.9658, 0.0972], ["Ga", 0.5292, 0.496, 0.446], ["Ga", 0.0455, 0.7666, 0.3818], ["Ga", 0.8402, 0.3079, 0.3756], ["O", 0.7935, 0.8099, 0.1162], ["O", 0.4439, 0.0294, 0.8012], ["O", 0.6968, 0.5305, 0.4604], ["O", 0.2221, 0.1062, 0.7238], ["Ga", 0.7264, 0.4412, 0.5829], ["Ga", 0.6081, 0.0484, 0.7826], ["O", 0.8403, 0.3212, 0.5403], ["Ga", 0.7433, 0.6921, 0.9918], ["Ga", 0.7081, 0.7769, 0.7302], ["N", 0.7668, 0.4595, 0.7356], ["Ga", 0.9395, 0.0412, 0.3992], ["O", 0.8349, 0.1387, 0.6996], ["O", 0.6407, 0.0, 0.1506], ["O", 0.0034, 0.0477, 0.7831], ["O", 0.6478, 0.5746, 0.9285], ["O", 0.6347, 0.0993, 0.9358], ["Ti", 0.6273, 0.5301, 0.784], ["O", 0.8052, 0.7316, 0.853], ["O", 0.5646, 0.5112, 0.2755], ["Ti", 0.2302, 0.4197, 0.1526], ["O", 0.7886, 0.6837, 0.6273], ["O", 0.1374, 0.5452, 0.0963], ["Ga", 0.698, 0.2454, 0.8945], ["O", 0.196, 0.711, 0.3736], ["O", 0.2482, 0.7782, 0.1261], ["O", 0.6087, 0.1836, 0.3128], ["N", 0.0027, 0.1037, 0.5488], ["O", 0.8431, 0.9807, 0.2556], ["Ga", 0.5004, 0.3303, 0.6847], ["Ga", 0.4525, 0.6111, 0.2265], ["N", 0.2932, 0.9897, 0.2541], ["N", 0.2549, 0.2893, 0.2736], ["Ti", 0.7196, 0.2035, 0.612], ["Ga", 0.3351, 0.4284, 0.8843], ["Ga", 0.1602, 0.0949, 0.5721], ["Ti", 0.5345, 0.2088, 0.4425], ["Ga", 0.817, 0.4496, 0.0048], ["Ga", 0.3339, 0.9842, 0.4127], ["Ga", 0.1834, 0.6557, 0.2113], ["O", 0.1863, 0.2496, 0.5212], ["O", 0.3886, 0.766, 0.8755], ["O", 0.6063, 0.7776, 0.9933], ["N", 0.2978, 0.6446, 0.6255], ["O", 0.8394, 0.9527, 0.5074], ["Ga", 0.377, 0.9162, 0.8949], ["O", 0.9367, 0.704, 0.4704], ["O", 0.6939, 0.3597, 0.9962], ["Ga", 0.3726, 0.8728, 0.1704], ["Ga", 0.1433, 0.0575, 0.8492], ["O", 0.218, 0.9421, 0.9213], ["N", 0.9632, 0.8492, 0.6995], ["O", 0.629, 0.0986, 0.5393], ["O", 0.3827, 0.3001, 0.7996], ["Ga", 0.0806, 0.5712, 0.9487], ["Ga", 0.9458, 0.8114, 0.8561], ["O", 0.301, 0.38, 0.0297], ["Ga", 0.3679, 0.1545, 0.7327], ["Ga", 0.4329, 0.5962, 0.6914], ["N", 0.8002, 0.5773, 0.1003], ["O", 0.9289, 0.1205, 0.0849], ["O", 0.6371, 0.3129, 0.5228], ["O", 0.198, 0.5116, 0.8466], ["Ti", 0.0576, 0.2001, 0.0594], ["O", 0.9499, 0.476, 0.9163], ["Ti", 0.7043, 0.0543, 0.2948], ["O", 0.6437, 0.7795, 0.4947], ["Ga", 0.1754, 0.5866, 0.7052], ["Ga", 0.5345, 0.7985, 0.3848], ["N", 0.5019, 0.782, 0.2271], ["Ti", 0.9555, 0.2025, 0.7959], ["Ti", 0.4897, 0.6617, 0.9378], ["O", 0.44, 0.6122, 0.0683], ["O", 0.6218, 0.9529, 0.3772], ["Ga", 0.7178, 0.5227, 0.244], ["O", 0.1789, 0.1206, 0.1049], ["Ga", 0.6808, 0.9374, 0.5339], ["Ga", 0.007, 0.2709, 0.5478], ["O", 0.7975, 0.3924, 0.2596], ["Ga", 0.1295, 0.9907, 0.2434], ["N", 0.6922, 0.9349, 0.7007], ["Ga", 0.0963, 0.2669, 0.2969], ["O", 0.8589, 0.248, 0.898], ["O", 0.3946, 0.1341, 0.4019], ["O", 0.049, 0.919, 0.3657], ["O", 0.8167, 0.1521, 0.3787], ["Ga", 0.8765, 0.6891, 0.1906], ["O", 0.4308, 0.2126, 0.6015], ["O", 0.4018, 0.8463, 0.4549], ["Ga", 0.9284, 0.4689, 0.7526], ["O", 0.4355, 0.9466, 0.0401], ["O", 0.7697, 0.6679, 0.3065], ["O", 0.3002, 0.5438, 0.2387], ["N", 0.0219, 0.5789, 0.6856], ["Ga", 0.9469, 0.7065, 0.6302], ["O", 0.0016, 0.3249, 0.7025], ["O", 0.0246, 0.6996, 0.2366], ["N", 0.0547, 0.7276, 0.9386], ["Ga", 0.3101, 0.2765, 0.4272], ["O", 0.8965, 0.9295, 0.9513], ["O", 0.0503, 0.1184, 0.2972], ["Ga", 0.5344, 0.0763, 0.0572], ["O", 0.0533, 0.9187, 0.1209], ["O", 0.0916, 0.2008, 0.9042], ["O", 0.4416, 0.1814, 0.113], ["Ga", 0.3163, 0.1506, 0.1944], ["O", 0.4469, 0.6339, 0.4115], ["Ti", 0.9071, 0.9898, 0.6514], ["Ga", 0.7676, 0.6793, 0.4663], ["N", 0.6252, 0.2254, 0.7467], ["O", 0.579, 0.6826, 0.7429], ["N", 0.4524, 0.5268, 0.8386], ["N", 0.5318, 0.4796, 0.6241]]}, "structure_after_r2scan": {"lattice_angstrom": [[11.802, -0.277, -0.148], [-0.277, 11.504, 0.267], [-0.148, 0.267, 11.649]], "sites_fractional": [["Ga", 0.3076, 0.6869, 0.4858], ["O", 0.0235, 0.3335, 0.391], ["O", 0.4619, 0.3576, 0.4111], ["O", 0.2584, 0.9875, 0.5447], ["Ga", 0.1238, 0.8373, 0.0289], ["Ga", 0.6339, 0.8043, 0.1648], ["O", 0.0815, 0.3116, 0.1618], ["Ti", 0.9103, 0.9469, 0.125], ["Ga", 0.5329, 0.4904, 0.4738], ["Ga", 0.0328, 0.7421, 0.3781], ["Ga", 0.8704, 0.3093, 0.3448], ["O", 0.8338, 0.8098, 0.0867], ["O", 0.4268, 0.0394, 0.7966], ["O", 0.6805, 0.5766, 0.4714], ["O", 0.1925, 0.1057, 0.7389], ["Ga", 0.778, 0.4561, 0.4932], ["Ga", 0.5877, 0.0655, 0.7725], ["O", 0.8524, 0.3093, 0.5082], ["Ga", 0.7342, 0.6743, 0.9703], ["Ga", 0.6904, 0.806, 0.7352], ["N", 0.7865, 0.4455, 0.6636], ["Ga", 0.9424, 0.0283, 0.3968], ["O", 0.8284, 0.163, 0.685], ["O", 0.6531, 0.9716, 0.1452], ["O", 0.9762, 0.0652, 0.7802], ["O", 0.7215, 0.5478, 0.8639], ["O", 0.6236, 0.088, 0.9324], ["Ti", 0.6819, 0.5577, 0.7079], ["O", 0.7847, 0.7896, 0.8678], ["O", 0.5689, 0.5145, 0.2529], ["Ti", 0.2313, 0.4, 0.1665], ["O", 0.7712, 0.6925, 0.6558], ["O", 0.1343, 0.5278, 0.1024], ["Ga", 0.6781, 0.2434, 0.907], ["O", 0.1837, 0.6901, 0.3835], ["O", 0.2338, 0.7739, 0.1345], ["O", 0.6462, 0.2108, 0.2821], ["N", 0.001, 0.0976, 0.5439], ["O", 0.8479, 0.9568, 0.2695], ["Ga", 0.4893, 0.3399, 0.7066], ["Ga", 0.4446, 0.6003, 0.2256], ["N", 0.3025, 0.9799, 0.2698], ["N", 0.2773, 0.2693, 0.2811], ["Ti", 0.7215, 0.2559, 0.6225], ["Ga", 0.3241, 0.4277, 0.8993], ["Ga", 0.1544, 0.0824, 0.5808], ["Ti", 0.5688, 0.227, 0.4095], ["Ga", 0.8051, 0.447, 0.9737], ["Ga", 0.3524, 0.9827, 0.428], ["Ga", 0.1789, 0.638, 0.2176], ["O", 0.1902, 0.2303, 0.4988], ["O", 0.3785, 0.7718, 0.8587], ["O", 0.6048, 0.7281, 0.0255], ["N", 0.3011, 0.627, 0.6343], ["O", 0.8286, 0.9613, 0.5056], ["Ga", 0.361, 0.9191, 0.8912], ["O", 0.9052, 0.7056, 0.4674], ["O", 0.6912, 0.3456, 0.018], ["Ga", 0.3654, 0.8625, 0.1774], ["Ga", 0.1077, 0.0447, 0.8702], ["O", 0.2106, 0.9342, 0.9221], ["N", 0.9499, 0.8617, 0.7042], ["O", 0.6487, 0.1424, 0.5312], ["O", 0.3713, 0.3024, 0.8159], ["Ga", 0.0762, 0.5543, 0.9544], ["Ga", 0.9425, 0.8193, 0.8637], ["O", 0.2957, 0.3648, 0.0421], ["Ga", 0.3376, 0.1635, 0.7412], ["Ga", 0.4391, 0.6019, 0.7137], ["N", 0.8052, 0.5687, 0.0846], ["O", 0.9184, 0.1036, 0.0894], ["O", 0.647, 0.3509, 0.4963], ["O", 0.186, 0.509, 0.853], ["Ti", 0.0603, 0.1801, 0.083], ["O", 0.9471, 0.4645, 0.8983], ["Ti", 0.7145, 0.0645, 0.2706], ["O", 0.6417, 0.8058, 0.4868], ["Ga", 0.1723, 0.5918, 0.7101], ["Ga", 0.5146, 0.7733, 0.3984], ["N", 0.4887, 0.7737, 0.2387], ["Ti", 0.949, 0.2182, 0.8057], ["Ti", 0.4613, 0.6683, 0.9458], ["O", 0.3964, 0.6227, 0.0738], ["O", 0.624, 0.9953, 0.3712], ["Ga", 0.7169, 0.5462, 0.2234], ["O", 0.189, 0.1067, 0.1], ["Ga", 0.6721, 0.9718, 0.5254], ["Ga", 0.0023, 0.2652, 0.5445], ["O", 0.8078, 0.453, 0.3274], ["Ga", 0.1433, 0.9664, 0.2778], ["N", 0.6737, 0.9611, 0.6903], ["Ga", 0.1294, 0.2414, 0.3341], ["O", 0.835, 0.2596, 0.8839], ["O", 0.4343, 0.128, 0.4159], ["O", 0.0526, 0.8978, 0.3969], ["O", 0.8466, 0.1553, 0.3297], ["Ga", 0.9283, 0.6796, 0.1095], ["O", 0.4001, 0.2384, 0.6115], ["O", 0.3955, 0.8329, 0.4693], ["Ga", 0.9345, 0.469, 0.7306], ["O", 0.429, 0.9265, 0.0385], ["O", 0.7256, 0.7107, 0.2691], ["O", 0.2939, 0.53, 0.2548], ["N", 0.0206, 0.6003, 0.6805], ["Ga", 0.9297, 0.7216, 0.6306], ["O", 0.0105, 0.3284, 0.6934], ["O", 0.0188, 0.6666, 0.2408], ["N", 0.0243, 0.7087, 0.9722], ["Ga", 0.3406, 0.2567, 0.4495], ["O", 0.0017, 0.9371, 0.9582], ["O", 0.0638, 0.1001, 0.2956], ["Ga", 0.5359, 0.049, 0.0593], ["O", 0.0542, 0.8975, 0.1638], ["O", 0.0704, 0.1975, 0.9207], ["O", 0.4571, 0.1559, 0.1222], ["Ga", 0.3233, 0.1408, 0.1924], ["O", 0.4431, 0.6198, 0.4247], ["Ti", 0.8916, 0.0071, 0.6506], ["Ga", 0.7519, 0.7192, 0.4278], ["N", 0.6133, 0.2395, 0.751], ["O", 0.5747, 0.6947, 0.7531], ["N", 0.4386, 0.5346, 0.8642], ["N", 0.5319, 0.489, 0.6429]]}, "run_times": ["r²SCAN and HSE06 on the channel's crystal in our DFT code (8 atoms): 227 s on 16 vCPUs (AMD EPYC).", "melt, quench and vibrations of the glass with PET-MAD, 6 runs (123 atoms): 2,205 to 3,035 s each on 4 vCPUs (AMD EPYC).", "r²SCAN relaxation of the glass in our DFT code, 6 runs (123 atoms): 176 to 887 s each on 16 vCPUs (AMD EPYC, Intel Xeon).", "levels of the glass in our DFT code, once with HSE06 and twice with dielectric-dependent PBE0, 6 runs (123 atoms): 501 to 968 s each on 16 vCPUs (AMD EPYC, Intel Xeon).", "melt and quench of the insulator on the channel with PET-MAD, 10 runs (250 atoms): 577 to 1,654 s each on 16 vCPUs (AMD EPYC, Intel Xeon).", "r²SCAN relaxation of the stack in our DFT code, 10 runs (250 atoms): 303 to 751 s each on 16 vCPUs (AMD EPYC, Intel Xeon)."]}